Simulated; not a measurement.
{"formula": "In4As3P", "space_group": "P-43m", "property": "point defect", "of": {"defect": "P on In's site"}, "method": {"name": "DD-RSH-CAM supercell at one k-point, with the atoms relaxed from where r²SCAN+rVV10 left them after a search in PBEsol, and corrected for its size, with r²SCAN+rVV10's changes of energy in a larger supercell of 96 atoms", "program": "VASP 6.6.1, with our DFT code for the band gap and the permittivities, and pydefect 0.10.1 for the correction", "known_error": "This sort of defect wasn't checked systematically, but donors' levels deeper than 0.1 eV were 0.4 eV from measured ones on average, and anion vacancies' 0.2 eV; those tests had no larger supercell and no relaxation in the hybrid."}, "notes": ["Those differ slightly, which adds to the error of any difference between the runs, and can by itself fail a check.", "Charges from +2 to −4 were calculated, in a supercell of 48 atoms whose images lie 10.4 Å apart. There, at one mean-value k-point, away from Γ, VASP relaxed 29 defect structures with PBEsol, and then, with r²SCAN+rVV10, the best at each charge that the defect held. A relaxation stops, often at its first step in the second functional, once it is predicted to gain under 4 meV more in the first or 8 meV in the second, and that gain is counted. One that runs out of steps may have up to 50 meV left. The size correction (after Kumagai and Oba) uses a static permittivity of 13.9, from our DFT code's perturbation theory with r²SCAN. That functional gives this crystal a direct gap of only 0.37 eV, so the permittivity is a rough one, from a coarse k-mesh that avoids the points of high symmetry.", "A shallow level's depth isn't the hybrid's own, since the model takes its mass and permittivity from the study in r²SCAN."], "caution": "Some of these results are doubtful; see the notes after them.", "structure": {"cell": {"a": 6.032}, "sites": [["In", "4e", 0.246, 0.246, 0.246], ["As", "3c", 0, 0.5, 0.5], ["P", "1a", 0, 0, 0]], "relaxed_in": "r²SCAN+rVV10", "starting_structure": "an ordered model of a disordered alloy, made by putting other elements into a structure from the Materials Project or the Crystallography Open Database and relaxing it with the learned potential PET-OMat"}, "values": {"host_band_gap_eV": 0.71, "stable_charges": [2, 1, 0], "transition_levels": [{"charges": "+2/+1", "above_valence_band_eV": 0.7, "below_conduction_band_eV": 0.02, "kind": "shallow donor"}, {"charges": "+1/0", "above_valence_band_eV": 0.71, "below_conduction_band_eV": 0.0, "kind": "shallow donor"}]}, "ground_state": {"method": "r²SCAN+rVV10", "program": "our DFT code", "energy_above_hull_meV_per_atom": 3, "magnetic_order": "none"}, "notes_on_the_results": {"notes": ["VASP then relaxed the perfect cell and seven of the defect's structures in DD-RSH-CAM, on the same lattice but without dispersion forces. The perfect cell's atoms hardly moved. The valence-band top is the perfect cell's highest level, moved by r²SCAN's step from its k-point to the true top, and the gap of 0.7 eV is DD-RSH-CAM's by our DFT code. DD-RSH-CAM's share of exact exchange falls from 100% at short range to 8% at long range, which is the inverse of the crystal's electronic permittivity, and is half way between at 0.4 Å.", "With r²SCAN+rVV10, VASP also relaxed the states that are stable or nearly so in a larger supercell, of 96 atoms whose images lie 14.8 Å apart, and corrected them likewise. That changed their energies by +0.04 eV at +2, −0.02 eV at +1 and −0.05 eV at 0. DD-RSH-CAM wasn't run in that cell, and its energies at those charges are given the same changes.", "As the Fermi level rises through the gap, the defect's charge goes from +2 to +1, then 0. (+2/+1) is shallow: no deeper state of its electron was found, and a hydrogen-like model with a calculated band mass of 0.056 free-electron masses binds it by roughly 0.016 eV. (+1/0) is shallow: no deeper state of its electron was found, and a hydrogen-like model with a calculated band mass of 0.056 free-electron masses binds it by under 0.01 eV. No negative state was found to be stable in the gap (though the crossing (+2/−1) lies only 0.40 eV inside the conduction band).", "Counting from the valence-band top, the study from r²SCAN+rVV10's energies, in HSE06's gap of 0.7 eV, has (+2/+1) at 0.56 eV; (+1/0) not settled. That puts (+2/+1) 0.09 eV below HSE06's conduction-band bottom.", "At a charge of +2, it has 1 P at 2.25 Å and 3 As at 2.37 Å, where In had 1 P at 2.57 Å and 3 As at 2.63 Å.", "At a charge of 0 it can rearrange, but the best such structure that was found misses being stable by 0.29 eV where it comes nearest: it has 1 P at 2.24 Å and 2 As at 2.37 Å, where In had 1 P at 2.57 Å and 3 As at 2.63 Å (of which 1 As is now 3.56 Å away), and lies 1.3 Å off the site.", "The defect's own relaxation in DD-RSH-CAM gained 0.01 eV at +2, 0.00 eV at +1, 0.01 eV at 0, 0.02 eV at −1, 0.02 eV at −2, 0.01 eV at −3 and 0.02 eV at −4.", "With so narrow a gap in r²SCAN the bands are far from parabolic, so the band mass is rough, and so is a shallow level's depth. Only the nearest neighbours are listed, so longer bonds may be left out.", "Another form of this crystal is 1 meV per atom lower, so this one may be unstable to a distortion that this supercell can't hold.", "The remaining notes are on the crystal's structure and ground state.", "In r²SCAN+rVV10, a gap as narrow as this crystal's is often half the real one, or less."]}, "run_times": {"this_property": ["Our DFT code, r²SCAN DFPT permittivity and Born charges with their ground state (8 atoms, 256 k-points, further k-points of its own for the field's response): 25 s on 16 vCPUs (AMD EPYC).", "Our DFT code, RPA@r²SCAN dielectric matrix at one q-point with its ground state (8 atoms, 4 k-points, 916 empty bands, 150 eV screening cutoff): 16 s on 16 vCPUs (AMD EPYC).", "Our DFT code, DD-RSH-CAM single point (8 atoms, 5×5×5 k-mesh): 47 s on 16 vCPUs (AMD EPYC).", "Our DFT code, DD-RSH-CAM's screened stand-in single point with band energies (8 atoms, 5×5×5 k-mesh, bands at 2 k-points): 66 s on 16 vCPUs (AMD EPYC).", "Our DFT code, r²SCAN single point, 2 runs (8 atoms): 6 s (54 k-points) and 9 s (256 k-points) on 4 vCPUs (AMD EPYC).", "Our DFT code, r²SCAN single point with band energies, 4 runs (8 atoms, 5×5×5 k-mesh): from 6 s (bands at 2 k-points) to 11 s (bands at 4 k-points) on 4 vCPUs (AMD EPYC), summing to 37 s.", "Our DFT code, HSE06 single point with band energies (8 atoms, 5×5×5 k-mesh, bands at 2 k-points): 53 s on 16 vCPUs (AMD EPYC).", "Our DFT code, r²SCAN DFPT permittivity and Born charges with their ground state (8 atoms, 54 k-points): 2.2 min on 4 vCPUs (AMD EPYC).", "Our DFT code, r²SCAN DFPT Γ-point phonons with their ground state (8 atoms, 54 k-points): 11 min on 4 vCPUs (AMD EPYC).", "pydefect, finite-size charge corrections, 38 runs: 1 to 3 s each on 4 vCPUs, summing to 72 s.", "Its runs, timed or not, include those on the perfect crystal, and the semilocal search for the defect's structures."]}}